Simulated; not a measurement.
{"material": "amorphous Al₃₇Ca₃₂B₃₁ oxynitride with 7% N", "family": "silicate glasses and oxynitrides", "design": {"base": "Al", "second": "B", "second_percent": 31, "third": "Ca", "third_percent": 32, "fourth": null, "fourth_percent": 0, "nitrogen": 7}, "nominal_atomic_percent": {"Al": 16.12, "B": 13.51, "Ca": 13.95, "N": 3.95, "O": 52.47}, "method": "One cell of this glass, which learned potentials quenched from the melt and DFT then relaxed. One cell's values scatter about the glass's. Springs kept the hot anions from pairing. So fast a quench leaves more disorder than a real glass has, and the composition may really crystallise or unmix. VASP then calculated the cells in r²SCAN+rVV10 at one k-point, without spin. A cell counts as relaxed if no force is over 0.15 eV/Å. A learned potential proposes how the ions follow a strain or a field, and directions in which it slides are pinned. That can leave one cell's modulus a fifth too high. The moduli are Voigt's averages, an upper bound. Neighbours are counted within 1.32 times the cation's usual distance to its three nearest anions, and their means are over the cations. The mean bond length averages each kind of bond's median. The formation energy is from the elements' crystals and molecules, whose runs had their own cutoff and k-meshes, with no correction. The electrons' responses are plain r²SCAN's. The spectrum is of independent electrons on a finer mesh, with the empty bands raised by HSE06's shift. Tauc's line is fitted where α is 30,000 to 200,000 per cm, and no gap is given where it ends well below the cells' lowest transitions. The index is at 633 nm, from ε∞ in a finite field, with that spectrum's dispersion.", "check_against_measurements": {"summary": "Against measurements on dense films and bulk glasses of oxides and oxynitrides, this method's mean error, and its root-mean-square error in a change, were: density 1% low and 5% (45 cases); Young's modulus 18% low and 21% (29 cases); index 1% high and 3% (34 cases); dielectric constant κ 3% low and 37% (76 cases); Tauc gap 13% low and 23% (31 cases, and 1 with no value). Over amorphous materials of all sorts, they were 1% high and 2% for 50 bond lengths, and 1% high and 13% for 53 coordination numbers. No formation energy or thermal conductivity was compared.", "properties": {"density": {"bar": "met", "least_change_taken_as_resolved": "12%"}, "Young's modulus": {"bar": "missed, with an error in a change of 21% (23% among films), against a bar of 11% and 64% for predicting no change", "least_change_taken_as_resolved": "26%"}, "refractive index": {"bar": "missed, with an error in a change of 4.1% among films, against a bar of 3.5% and 19% for predicting no change", "least_change_taken_as_resolved": "7%"}, "dielectric constant κ": {"bar": "missed, with an error in a change of 37% (45% among films), against a bar of 15% and 90% for predicting no change", "least_change_taken_as_resolved": "57%"}, "Tauc gap": {"bar": "missed, with an error in a change of 23%, against a bar of 9% and 39% for predicting no change", "least_change_taken_as_resolved": "26%"}, "mean bond length": {"bar": "missed, with an error in a change of 2.7% among films, against a bar of 2% and 22% for predicting no change", "least_change_taken_as_resolved": "4%"}, "mean coordination number": {"bar": "missed, with an error in a change of 13% (15% among films), against a bar of 10% and 69% for predicting no change", "least_change_taken_as_resolved": "17%"}}}, "atoms_in_the_cell": {"Al": 16, "B": 14, "Ca": 14, "N": 4, "O": 53}, "density_g_per_cm3": 2.697, "youngs_modulus_gpa": 72.739, "mean_coordination": 4.455, "mean_bond_length_angstrom": 1.978, "formation_energy_ev_per_atom": -2.921, "bulk_modulus_gpa": 65.894, "shear_modulus_gpa": 27.636, "failures": [], "structure_from_the_learned_potential": {"cubic_cell_side_angstrom": 10.805, "positions_angstrom": {"Al": [[5.607, 2.33, 9.185], [4.094, 10.656, 9.163], [0.265, 2.262, 2.047], [7.223, 0.463, 4.514], [2.405, 10.52, 2.424], [1.909, 7.958, 2.857], [0.179, 6.862, 9.606], [0.04, 4.716, 4.298], [1.599, 9.519, 10.574], [3.29, 2.557, 7.199], [6.165, 2.937, 6.184], [3.705, 4.411, 9.533], [4.051, 5.875, 1.373], [1.418, 9.058, 5.199], [9.439, 9.629, 5.826], [5.306, 5.689, 6.893]], "B": [[1.465, 4.635, 8.274], [9.843, 10.803, 10.31], [10.149, 6.253, 1.604], [2.0, 0.346, 7.222], [2.275, 6.26, 5.7], [5.116, 10.198, 2.424], [8.104, 7.063, 1.098], [8.738, 8.309, 8.483], [10.043, 7.427, 4.444], [4.952, 8.825, 7.282], [7.942, 3.326, 8.473], [5.856, 8.1, 1.128], [8.237, 1.435, 2.127], [6.05, 8.704, 3.903]], "Ca": [[9.919, 9.642, 2.681], [0.832, 1.794, 4.978], [4.198, 0.208, 5.19], [5.074, 2.411, 1.506], [1.583, 1.763, 9.722], [7.221, 7.905, 6.279], [9.465, 1.523, 7.341], [1.583, 4.752, 1.528], [9.177, 3.891, 0.17], [6.726, 6.451, 9.427], [9.384, 5.142, 6.928], [2.945, 7.171, 8.186], [3.625, 4.303, 4.4], [7.313, 10.324, 10.439]], "N": [[2.401, 3.663, 8.359], [5.959, 10.028, 3.608], [0.692, 5.673, 8.315], [0.421, 7.972, 3.842]], "O": [[1.626, 5.456, 4.796], [7.439, 8.624, 8.752], [9.831, 6.17, 4.928], [9.241, 3.615, 8.711], [8.427, 0.633, 3.25], [7.626, 2.914, 7.181], [9.356, 7.395, 9.296], [2.33, 10.145, 6.398], [1.429, 8.08, 9.656], [3.128, 0.874, 7.982], [5.591, 0.637, 9.534], [7.067, 1.444, 1.442], [0.401, 10.707, 10.115], [9.3, 2.263, 1.814], [3.086, 5.447, 10.754], [0.005, 6.077, 0.403], [4.27, 9.076, 8.476], [5.54, 4.439, 5.641], [4.358, 2.945, 10.241], [0.086, 10.3, 5.209], [8.211, 0.04, 5.883], [7.87, 5.879, 0.545], [0.669, 2.972, 0.51], [10.341, 5.301, 2.527], [5.069, 7.492, 6.991], [7.039, 3.301, 9.504], [9.291, 7.356, 1.752], [4.298, 4.348, 2.21], [6.13, 7.502, 4.158], [5.165, 9.298, 1.379], [4.785, 5.395, 8.599], [0.903, 3.355, 3.29], [9.317, 10.246, 0.629], [10.298, 3.539, 5.555], [3.389, 5.689, 6.29], [1.065, 0.786, 2.595], [5.481, 9.743, 6.468], [2.65, 9.415, 3.837], [8.977, 8.379, 4.654], [6.1, 1.712, 4.942], [9.349, 8.697, 7.302], [5.025, 2.579, 7.532], [3.035, 2.275, 5.516], [2.867, 6.634, 2.406], [5.242, 6.989, 0.743], [0.898, 1.102, 7.36], [9.056, 0.613, 9.376], [7.145, 5.913, 7.275], [7.226, 8.193, 1.096], [2.939, 10.649, 10.449], [4.112, 0.358, 2.407], [1.97, 7.559, 6.062], [1.698, 9.155, 1.504]]}}, "structure_relaxed_by_dft": {"cubic_cell_side_angstrom": 10.803, "positions_angstrom": {"Al": [[5.616, 2.333, 9.19], [4.087, 10.657, 9.187], [0.26, 2.252, 2.048], [7.225, 0.463, 4.516], [2.415, 10.522, 2.39], [1.908, 7.97, 2.854], [0.187, 6.85, 9.607], [0.038, 4.707, 4.294], [1.592, 9.513, 10.57], [3.297, 2.55, 7.21], [6.163, 2.939, 6.18], [3.703, 4.409, 9.536], [4.033, 5.881, 1.369], [1.424, 9.062, 5.193], [9.441, 9.632, 5.832], [5.297, 5.691, 6.887]], "B": [[1.461, 4.629, 8.263], [9.842, 0.013, 10.302], [10.153, 6.244, 1.609], [1.993, 0.347, 7.223], [2.271, 6.256, 5.699], [5.126, 10.207, 2.419], [8.113, 7.062, 1.088], [8.742, 8.303, 8.49], [10.053, 7.425, 4.445], [4.959, 8.829, 7.303], [7.942, 3.345, 8.471], [5.856, 8.098, 1.118], [8.233, 1.414, 2.115], [6.043, 8.704, 3.907]], "Ca": [[9.92, 9.638, 2.678], [0.844, 1.788, 4.974], [4.205, 0.203, 5.191], [5.076, 2.431, 1.523], [1.574, 1.764, 9.722], [7.222, 7.909, 6.291], [9.465, 1.551, 7.326], [1.589, 4.741, 1.532], [9.182, 3.884, 0.173], [6.72, 6.44, 9.418], [9.387, 5.146, 6.915], [2.944, 7.175, 8.177], [3.617, 4.294, 4.405], [7.319, 10.338, 10.422]], "N": [[2.398, 3.654, 8.367], [5.958, 10.03, 3.608], [0.697, 5.681, 8.299], [0.424, 7.976, 3.841]], "O": [[1.625, 5.44, 4.8], [7.436, 8.616, 8.753], [9.837, 6.164, 4.927], [9.243, 3.643, 8.707], [8.424, 0.613, 3.244], [7.625, 2.929, 7.178], [9.363, 7.387, 9.299], [2.331, 10.149, 6.394], [1.429, 8.077, 9.645], [3.123, 0.87, 7.999], [5.589, 0.639, 9.532], [7.06, 1.422, 1.428], [0.401, 10.7, 10.095], [9.297, 2.25, 1.81], [3.073, 5.454, 10.744], [0.014, 6.068, 0.406], [4.264, 9.08, 8.495], [5.534, 4.441, 5.639], [4.36, 2.945, 10.244], [0.09, 10.299, 5.207], [8.211, 0.043, 5.891], [7.882, 5.871, 0.536], [0.669, 2.967, 0.511], [10.336, 5.284, 2.529], [5.078, 7.491, 7.014], [7.04, 3.31, 9.508], [9.295, 7.353, 1.753], [4.251, 4.348, 2.204], [6.114, 7.505, 4.184], [5.163, 9.291, 1.38], [4.788, 5.381, 8.597], [0.905, 3.343, 3.291], [9.315, 10.26, 0.626], [10.292, 3.527, 5.559], [3.391, 5.691, 6.295], [1.065, 0.78, 2.588], [5.485, 9.745, 6.479], [2.65, 9.426, 3.821], [8.979, 8.38, 4.661], [6.1, 1.714, 4.937], [9.354, 8.699, 7.308], [5.033, 2.572, 7.534], [3.041, 2.267, 5.526], [2.863, 6.646, 2.404], [5.243, 6.977, 0.746], [0.895, 1.113, 7.357], [9.057, 0.646, 9.373], [7.145, 5.914, 7.269], [7.231, 8.193, 1.073], [2.934, 10.65, 10.479], [4.117, 0.37, 2.401], [1.971, 7.563, 6.056], [1.673, 9.15, 1.498]]}}, "run_times": ["melt and quench on the learned potential PET-MAD-S 1.6 (with VASP's single points, to correct its pressure), 6 runs (101 atoms): 6,903 to 7,163 s each on 4 vCPUs (AMD EPYC).", "r²SCAN+rVV10 relaxation in VASP, 6 runs (101 atoms): 232 to 1,323 s each on 16 vCPUs (AMD EPYC).", "r²SCAN response to a field in VASP, 4 runs (101 atoms): 844 to 3,152 s each on 16 vCPUs (AMD EPYC, Intel Xeon).", "r²SCAN+rVV10 force constants in VASP, 4 runs (101 atoms): 573 to 686 s each on 16 vCPUs (AMD EPYC).", "r²SCAN+rVV10 elastic constants in VASP, 6 runs (101 atoms): 459 to 1,185 s each on 16 vCPUs (AMD EPYC, Intel Xeon).", "HSE06 levels in VASP, 4 runs (101 atoms): 114 to 214 s each on 16 vCPUs (AMD EPYC, Intel Xeon).", "r²SCAN optical spectrum in VASP, 4 runs (101 atoms): 539 to 827 s each on 16 vCPUs (AMD EPYC, Intel Xeon)."]}